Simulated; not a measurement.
{"film": "amorphous InGaZnO₄ of low density (5.24 g/cm³)", "defect": "an oxygen vacancy", "method": "Plane-wave PAW DFT in VASP 6.6.1, with the potentials In_d, Ga_d_GW, Zn, O and H, at 450 eV, in a periodic amorphous cell of about 72 metal atoms, made self-consistent at the one k-point (¼, ¼, ¼). Each run begins with a rough one in PBEsol, which in a charged cell gives a BRMIX warning, as it starts from neutral atoms. Every run is a single point at a structure that r²SCAN relaxed in our DFT code, in a cell that a learned potential had quenched. A defect's structure is a minimum from a search about one site. It needn't be the lowest there, nor its charge the stable one. The cell has one defect for about 100 O, and a uniform background cancels any charge. Its O are matched to the perfect film's by the least movement, which also names any vacant site, and a distance from the defect is from the nearest of that site and its H. r²SCAN and LAK are meta-GGAs, and HSE06 is a screened hybrid. A shift is a core electron's binding energy, as XPS sees it, less its element's mean in the perfect cell. An initial-state shift has no hole, and is that of the depth of r²SCAN's 1s level, for the metals too. A shift with the hole comes from the cost in total energy of taking an electron from one atom's O 1s, In 3d, Ga 2p or Zn 2p shell and out of the cell, while the valence electrons relax, without spin, and the atoms and the other core electrons are held. That cost less the 1s level's depth is set against its mean over eight O, or two atoms of that metal, drawn at random from the perfect cell, and the difference is added to the initial-state shift. A defect's cell is aligned with the perfect one on the levels of the half of the atoms that lie furthest from the defect. The atoms described are any hydroxyl's O, the nearest metal to any H on metal and, where electrons are trapped, the nearby metal or pair of metals whose spheres gain most s electrons in r²SCAN. Beside an H, those must also match the metals that hold the electrons in our DFT code. If that leaves no O or no metal, the most changed one is added, which is that within 4 Å whose 1s level the defect moves most, up or down. In, Ga and Zn count as bonded to O within 2.65, 2.35 and 2.5 Å, and to H within 2.45, 2.2 and 2.25, and H to O within 1.3.", "film's_making": "The film is modelled by 8 cubic, periodic and stoichiometric cells of 168 atoms, with no surface and no hydrogen of their own. A learned potential cooled each from a melt, at 10 K/ps from 1,900 to 700 K, in a swollen box that it then released, which left it less dense, with wider voids. r²SCAN relaxed the cells to zero pressure, though a cube keeps a shear stress of about 1 GPa, and aged them: it put a vacancy (neutral, and +2) or a proton at each O, or a hydride beside each metal atom, relaxed, undid that and relaxed again, and kept any form that was over 0.04 eV lower with no O–O or metal–metal bond. A wider search can still find lower ones. A sputtered or ALD film isn't made so, and its structure may differ.", "known_errors": "An initial-state shift can have the wrong sign beside a defect: in our first 450 or so defects, r²SCAN's hole added 0.4 to 1.0 eV at a hydroxyl, and took 0.3 to 1.0 eV from a metal with trapped electrons, 0.2 ± 0.1 from a hydride's metal and 0.1 ± 0.2 from an O beside a vacancy. Beside a charged defect that was alone, with no free carriers, the shifts would be roughly 0.2 eV higher for each positive charge and lower for each negative one, which can be 100% of them, and that isn't added. The few drawn atoms leave the zero of the shifts with a hole unsure by about 0.04 eV, or 8% of a shift of 0.5 eV. In five defects' cells, a cutoff of 600 eV or four k-points moved r²SCAN's shifts by at most 0.01 eV, or 2% of their mean size. Between gases, such shifts were within about 5% of those of PySCF with all electrons, though each metal had only two or three gases. No larger cell was tried, and no second code has repeated a film.", "lab_check": "Against hydroxyls' measured O 1s shifts in eight crystalline hydroxides and oxyhydroxides, r²SCAN's were 14% (0.16 eV) off on average, mostly too small, which passes our bar of 25%. LAK's and HSE06's were 12% off. In amorphous InGaZnO₄, ZnGa₂O₄ and ZnAl₂O₄, seven separations of O 1s from a metal's line, less the same in that metal's own oxide, were 92% (0.23 eV) off in r²SCAN, which misses that bar, though the sources themselves scatter by 0.1 to 0.3 eV. The shifts of metal–metal bonds in GaSe and InSe had the right sign and were 33% too small, but are too few for a test. No shift at a vacancy or a hydride was checked.", "series": "XPS shifts: oxygen vacancies in amorphous InGaZnO₄ of low density (5.24 g/cm³)", "cell": {"name": "cell 6, site 159", "atoms_with_no_defect": "In24 Ga24 Zn24 O96", "side_Å": 13.49, "film's_density_g/cm³": 5.24}, "charge": "+2", "metals_about_the_vacant_site_in_the_perfect_film": "In2Ga", "atoms_within_4_Å_of_the_defect_or_described_below,_by_their_numbers_in_this_cell,_xyz_in_Å": "the vacant site: 0.00 0.00 0.00; In 19: 2.10 0.20 1.05; O 115: 1.91 1.04 -0.93; Ga 46: -1.76 -1.68 0.50; In 9: 1.07 -0.46 -2.27; O 79: 2.18 -1.67 0.09; O 152: 0.96 -0.29 2.75; O 154: -2.39 -1.34 -1.09; O 124: 0.22 -2.32 -1.92; O 129: -0.52 -2.93 0.77; O 76: -2.10 -0.97 2.09; O 119: -0.40 0.75 -3.00; Ga 44: 0.99 -3.01 -0.41; O 149: 1.71 2.29 1.61; In 5: 1.35 3.13 -0.42; O 159: -0.67 3.46 -0.98; Zn 60: -1.62 -2.30 -2.62", "atoms": [{"line": "O 1s of atom 154", "is": "the most changed O within 4 Å", "neighbours_(and_how_many_O_each_metal_has)": "Ga at 1.75 Å (3 O), Ga at 1.90 Å (4 O), Zn at 1.96 Å (4 O)", "from_the_defect_Å": 2.95, "in_the_perfect_film": "Ga at 1.83 Å (4 O), Ga at 1.85 Å (4 O), Zn at 1.94 Å (4 O)", "moved_from_there_Å": 0.16, "initial-state_shift_in_r²SCAN_eV": 1.11, "of_which_the_change_from_the_perfect_film_eV": 1.18, "shift_with_the_hole_eV": {"r²SCAN": 1.34, "LAK": 1.34, "HSE06": 1.38}}, {"line": "Ga 2p of atom 46", "is": "the most changed metal within 4 Å", "neighbours": "O at 1.75, 1.77 and 1.79 Å; nearest metal Zn at 3.19 Å", "from_the_defect_Å": 2.48, "in_the_perfect_film": "O at 1.82, 1.83, 1.85 and 1.87 Å; nearest metal Ga at 3.04 Å", "moved_from_there_Å": 0.67, "initial-state_shift_in_r²SCAN_eV": 1.61, "of_which_the_change_from_the_perfect_film_eV": 1.8, "shift_with_the_hole_eV": {"r²SCAN": 1.62, "LAK": 1.6, "HSE06": 1.79}}], "other_atoms_within_4_Å": {"columns": "the atom (and its neighbours), its distance from the defect in Å, its initial-state shift in r²SCAN, and the change in that from the perfect film, in eV", "rows": ["In 19 (5 O, was 6 O) 2.35 0.34 0.56", "O 115 (In3Ga) 2.37 0.80 0.68", "In 9 (4 O, was 5 O) 2.55 0.69 0.78", "O 79 (In2Ga) 2.74 0.29 0.51", "O 152 (In4) 2.92 0.29 0.28", "O 124 (InGaZn) 3.02 0.68 0.81", "O 129 (InGa2) 3.07 1.16 1.06", "O 76 (InGa2) 3.12 1.18 0.78", "O 119 (In2Ga) 3.12 -0.03 0.38", "Ga 44 (4 O) 3.19 0.45 0.53", "O 149 (In3Zn) 3.28 0.64 0.18", "In 5 (5 O) 3.43 0.49 0.21", "O 159 (In2GaZn) 3.66 0.51 -0.01", "Zn 60 (4 O) 3.84 0.43 0.44"]}, "initial-state_shifts_in_r²SCAN_of_the_cell's_95_O": {"mean_change_from_the_perfect_film_of_the_10_within_4_Å_eV": 0.58, "greatest_eV": {"here": 1.18, "at_the_same_sites_in_the_perfect_film": 1.04}, "number_over_+0.8_eV": {"here": 6, "at_the_same_sites_in_the_perfect_film": 4}}, "rough_addition_to_the_shifts_beside_the_defect_if_it_were_alone,_with_no_background_or_free_carriers,_as_a_point_charge_in_the_film's_calculated_static_permittivity_eV": 0.5, "mean_seconds_for_one_hole_on_16_vCPUs,_with_the_last_two_starting_from_r²SCAN's_orbitals": {"the start in PBEsol": 296, "r²SCAN": 508, "LAK": 623, "HSE06": 2883}, "run_times": ["r²SCAN ground state, with core levels and field gradients, in VASP, 2 runs (167 to 168 atoms): 827 to 922 s each on 16 vCPUs (AMD EPYC).", "single points with a core hole in r²SCAN, then LAK, then HSE06, in VASP, 2 runs (167 atoms): 3,729 to 4,894 s each on 16 vCPUs (AMD EPYC).", "LAK ground state, with core levels and field gradients, in VASP (167 atoms): 901 s on 16 vCPUs (AMD EPYC).", "HSE06 ground state, with core levels and field gradients, in VASP (167 atoms): 3,355 s on 16 vCPUs (AMD EPYC)."]}